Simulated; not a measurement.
{"formula": "Ca5ScMg6", "space_group": "Immm", "property": "electric field gradients and quadrupole couplings", "method": {"name": "r²SCAN", "program": "dft", "known_error": "In our tests on 74 crystals, 83 quadrupole couplings of various elements lay typically 10% from the measured ones, and within 25% four times in five, though small ones can be far off."}, "notes": ["The gradients are for atoms at rest. Vzz is the tensor's principal value of largest size. A coupling is the size of eQVzz/h, for the isotope's tabulated quadrupole moment Q (Stone, IAEA, INDC(NDS)-0833, 2021). A site's number counts its element's sites in the structure's order."], "caution": "Some of these results are doubtful; see the notes after them.", "structure": {"cell": {"a": 5.529, "b": 7.785, "c": 16.612}, "sites": [["Ca", "2a", 0, 0, 0], ["Ca", "4i", 0, 0, 0.3272], ["Ca", "4j", 0.5, 0, 0.1633], ["Sc", "2d", 0.5, 0, 0.5], ["Mg", "4h", 0, 0.2208, 0.5], ["Mg", "8l", 0, 0.2662, 0.1588]], "relaxed_in": "r²SCAN", "starting_structure": "a calculated one from the Alexandria database"}, "values": {"sites": {"Ca1": {"Vzz_1e21_V_per_m2": -1.17, "asymmetry": 0.06, "isotope": "43Ca", "quadrupole_coupling_size_MHz": 1.15, "highest_NQR_line_MHz": 0.247}, "Ca2": {"Vzz_1e21_V_per_m2": 0.59, "asymmetry": 0.2, "isotope": "43Ca", "quadrupole_coupling_size_MHz": 0.584, "highest_NQR_line_MHz": 0.125}, "Ca3": {"Vzz_1e21_V_per_m2": 0.16, "asymmetry": 0.98, "isotope": "43Ca", "quadrupole_coupling_size_MHz": 0.162, "highest_NQR_line_MHz": 0.031}, "Sc": {"Vzz_1e21_V_per_m2": 0.53, "asymmetry": 0.84, "Vzz_axis": "along b", "isotope": "45Sc", "quadrupole_coupling_size_MHz": 2.84, "highest_NQR_line_MHz": 0.563}, "Mg1": {"Vzz_1e21_V_per_m2": 0.45, "asymmetry": 0.99, "isotope": "25Mg", "quadrupole_coupling_size_MHz": 2.18, "highest_NQR_line_MHz": 0.578}, "Mg2": {"Vzz_1e21_V_per_m2": -0.39, "asymmetry": 0.48, "isotope": "25Mg", "quadrupole_coupling_size_MHz": 1.86, "highest_NQR_line_MHz": 0.537}}}, "ground_state": {"method": "r²SCAN", "program": "dft", "energy_above_hull_meV_per_atom": 45, "magnetic_order": "none"}, "notes_on_the_results": {"notes": ["At Sc, a coarser mesh of k-points changes the gradient by 7%.", "At Ca1, Ca2, Ca3, Mg1 and Mg2, a coarser mesh of k-points may change the gradient by up to a quarter, or by 0.04 × 10²¹ V/m² where it is small.", "Where the asymmetry is near 1, Vzz's sign and axis say little."]}, "run_times": {"this_property": ["r²SCAN single point with electric field gradients, 2 runs (12 atoms): 4 s (243 k-points) and 7 s (540 k-points) on 16 vCPUs (AMD EPYC)."]}}